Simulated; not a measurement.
{"series": "Permittivity and gap: rutile TiO₂, as a (hkl) film clamped to the lattice of SnO₂", "what_changes": "the film's plane", "about": "These values are gathered from the members' own records, and the series may have further members that aren't given here. A pair of members is compared in the methods that have both. The methods disagree on it if two put it in opposite orders, each by more than any stated margin, and it's otherwise too close to tell if one is within that margin. Signs are counted likewise. A percentage is null where the mean size is within the margin. Agreement between methods doesn't show that they're right.", "quantities": [{"quantity": "1000 over the static permittivity normal to the film", "methods_and_checks": ["DFT in VASP at 0 K, in small ordered cells, from structures that the learned potential PET-MAD proposed. Each functional has its own relaxations. A ferroelectric cell's permittivity is that of one frozen domain. So a dopant or strain that makes it more polar can lower it here, and yet raise it at room temperature, by bringing the Curie point nearer. No such permittivity has a check against measurements. Of the checks against measurements that bear on such cells, r²SCAN+rVV10 passed 1 and missed 3, as the members' records say. Undoped rutile TiO₂ is much too soft here. Its permittivity in r²SCAN+rVV10 is about 270 along a and 440 along c, against a measured 90 and 167 at room temperature, and 115 and 251 at 4 K (Samara and Peercy). So it probably turns polar too readily with strain or dopants. In PBEsol even the stress-free crystal distorts, by its vibration at (½, ½, ¼), which the real one doesn't."], "members": [{"member": "(001)", "r²SCAN+rVV10": 6.1, "PBEsol": 6.5, "LDA": 5.4}, {"member": "(100)", "note": "By formal charges, its ions' shifts give a polarisation in µC/cm² of 53.7 in r²SCAN+rVV10, 60.3 in PBEsol and 56.6 in the LDA. Its own record lists a doubt.", "r²SCAN+rVV10": 19.2, "PBEsol": 22.6, "LDA": 21.2}, {"member": "(101)", "note": "By formal charges, its ions' shifts give a polarisation in µC/cm² of 1.2 in r²SCAN+rVV10, 36.8 in PBEsol and 31.7 in the LDA. Its own record lists a doubt.", "r²SCAN+rVV10": 8.2, "PBEsol": 5.4, "LDA": 5.2}, {"member": "(110)", "note": "By formal charges, its ions' shifts give a polarisation in µC/cm² of 51.5 in r²SCAN+rVV10, 60.4 in PBEsol and 57.4 in the LDA. Its own record lists a doubt.", "r²SCAN+rVV10": 22.8, "PBEsol": 26.5, "LDA": 25.5}, {"member": "(111)", "note": "By formal charges, its ions' shifts give a polarisation in µC/cm² of 27.5 in r²SCAN+rVV10, 31 in PBEsol and 28 in the LDA. Its own record lists a doubt.", "r²SCAN+rVV10": 7.8, "PBEsol": 8.9, "LDA": 6.9}], "agreement": {"margin": 0.4, "all methods": {"on_each_member's_sign": {"agree": 5, "disagree": 0}, "on_each_pair's_order": {"agree": 8, "disagree": 1, "too_close_to_tell": 1}}, "PBEsol against r²SCAN+rVV10": {"on_each_member's_sign": {"agree": 5, "disagree": 0}, "on_each_pair's_order": {"agree": 8, "disagree": 1, "too_close_to_tell": 1}, "mean_difference": 1.16, "mean_absolute_difference_as_percent_of_the_mean_size": 17.8, "mean_absolute_difference_in_changes_between_members_as_percent_of_their_mean_size": 35.7}, "LDA against r²SCAN+rVV10": {"on_each_member's_sign": {"agree": 5, "disagree": 0}, "on_each_pair's_order": {"agree": 8, "disagree": 0, "too_close_to_tell": 2}, "mean_difference": 0.02, "mean_absolute_difference_as_percent_of_the_mean_size": 14.5, "mean_absolute_difference_in_changes_between_members_as_percent_of_their_mean_size": 31.9}}}, {"quantity": "1000 over the mean static permittivity", "methods_and_checks": ["DFT in VASP at 0 K, in small ordered cells, from structures that the learned potential PET-MAD proposed. Each functional has its own relaxations. A ferroelectric cell's permittivity is that of one frozen domain. So a dopant or strain that makes it more polar can lower it here, and yet raise it at room temperature, by bringing the Curie point nearer. No such permittivity has a check against measurements. Of the checks against measurements that bear on such cells, r²SCAN+rVV10 passed 1 and missed 3, as the members' records say. Undoped rutile TiO₂ is much too soft here. Its permittivity in r²SCAN+rVV10 is about 270 along a and 440 along c, against a measured 90 and 167 at room temperature, and 115 and 251 at 4 K (Samara and Peercy). So it probably turns polar too readily with strain or dopants. In PBEsol even the stress-free crystal distorts, by its vibration at (½, ½, ¼), which the real one doesn't."], "members": [{"member": "(001)", "r²SCAN+rVV10": 8.4, "PBEsol": 9.7, "LDA": 8.1}, {"member": "(100)", "note": "By formal charges, its ions' shifts give a polarisation in µC/cm² of 53.7 in r²SCAN+rVV10, 60.3 in PBEsol and 56.6 in the LDA. Its own record lists a doubt.", "r²SCAN+rVV10": 18.9, "PBEsol": 22.6, "LDA": 21.0}, {"member": "(101)", "note": "By formal charges, its ions' shifts give a polarisation in µC/cm² of 1.2 in r²SCAN+rVV10, 36.8 in PBEsol and 31.7 in the LDA. Its own record lists a doubt.", "r²SCAN+rVV10": 7.2, "PBEsol": 11.4, "LDA": 10.0}, {"member": "(110)", "note": "By formal charges, its ions' shifts give a polarisation in µC/cm² of 51.5 in r²SCAN+rVV10, 60.4 in PBEsol and 57.4 in the LDA. Its own record lists a doubt.", "r²SCAN+rVV10": 11.9, "PBEsol": 13.7, "LDA": 14.1}, {"member": "(111)", "note": "By formal charges, its ions' shifts give a polarisation in µC/cm² of 27.5 in r²SCAN+rVV10, 31 in PBEsol and 28 in the LDA. Its own record lists a doubt.", "r²SCAN+rVV10": 9.2, "PBEsol": 11.2, "LDA": 9.1}], "agreement": {"margin": 0.4, "all methods": {"on_each_member's_sign": {"agree": 5, "disagree": 0}, "on_each_pair's_order": {"agree": 8, "disagree": 2}}, "PBEsol against r²SCAN+rVV10": {"on_each_member's_sign": {"agree": 5, "disagree": 0}, "on_each_pair's_order": {"agree": 8, "disagree": 1, "too_close_to_tell": 1}, "mean_difference": 2.6, "mean_absolute_difference_as_percent_of_the_mean_size": 23.4, "mean_absolute_difference_in_changes_between_members_as_percent_of_their_mean_size": 28.6}, "LDA against r²SCAN+rVV10": {"on_each_member's_sign": {"agree": 5, "disagree": 0}, "on_each_pair's_order": {"agree": 8, "disagree": 2}, "mean_difference": 1.34, "mean_absolute_difference_as_percent_of_the_mean_size": 13.5, "mean_absolute_difference_in_changes_between_members_as_percent_of_their_mean_size": 31.6}}}, {"quantity": "the permittivity between fields of ±1 MV/cm normal to the film", "methods_and_checks": ["DFT in VASP at 0 K, in small ordered cells, from structures that the learned potential PET-MAD proposed. Each functional has its own relaxations. Of the checks against measurements that bear on such cells, r²SCAN+rVV10 passed none and missed 1, as the members' records say."], "members": [{"member": "(001)", "r²SCAN+rVV10": 171.0, "PBEsol": 160.0, "LDA": 197.0}, {"member": "(100)", "note": "Its own record lists a doubt.", "r²SCAN+rVV10": 52.0, "PBEsol": 44.1, "LDA": 47.1}, {"member": "(101)", "note": "Its own record lists a doubt.", "r²SCAN+rVV10": 126.0, "PBEsol": 192.0, "LDA": 178.0}, {"member": "(110)", "note": "Its own record lists a doubt.", "r²SCAN+rVV10": 43.8, "PBEsol": 37.6, "LDA": 39.0}, {"member": "(111)", "note": "Its own record lists a doubt.", "r²SCAN+rVV10": 132.0, "PBEsol": 118.0, "LDA": 151.0}], "agreement": {"margin": 4.8, "all methods": {"on_each_member's_sign": {"agree": 5, "disagree": 0}, "on_each_pair's_order": {"agree": 8, "disagree": 2}}, "PBEsol against r²SCAN+rVV10": {"on_each_member's_sign": {"agree": 5, "disagree": 0}, "on_each_pair's_order": {"agree": 8, "disagree": 2}, "mean_difference": 5.38, "mean_absolute_difference_as_percent_of_the_mean_size": 20.0, "mean_absolute_difference_in_changes_between_members_as_percent_of_their_mean_size": 49.3}, "LDA against r²SCAN+rVV10": {"on_each_member's_sign": {"agree": 5, "disagree": 0}, "on_each_pair's_order": {"agree": 9, "disagree": 1}, "mean_difference": 17.5, "mean_absolute_difference_as_percent_of_the_mean_size": 20.3, "mean_absolute_difference_in_changes_between_members_as_percent_of_their_mean_size": 43.2}}}, {"quantity": "the gap, in eV", "methods_and_checks": ["DFT in VASP at 0 K, in small ordered cells, from structures that the learned potential PET-MAD proposed. Each functional has its own relaxations, but for the hybrids and any G₀W₀, which are on the r²SCAN+rVV10 structures. Of the checks against measurements that bear on such cells, HSE06 passed 1 and missed none, as the members' records say."], "members": [{"member": "(001)", "r²SCAN+rVV10": 2.42, "PBEsol": 2.13, "LDA": 2.03, "HSE06": 3.59, "dielectric-dependent hybrid": 3.33}, {"member": "(100)", "note": "Its own record lists a doubt.", "r²SCAN+rVV10": 2.54, "PBEsol": 2.21, "LDA": 2.18, "HSE06": 3.71, "dielectric-dependent hybrid": 3.45, "G₀W₀": 3.94}, {"member": "(101)", "note": "Its own record lists a doubt.", "r²SCAN+rVV10": 2.41, "PBEsol": 2.21, "LDA": 2.14, "HSE06": 3.59, "dielectric-dependent hybrid": 3.34}, {"member": "(110)", "note": "Its own record lists a doubt.", "r²SCAN+rVV10": 2.47, "PBEsol": 2.12, "LDA": 2.09, "HSE06": 3.64, "dielectric-dependent hybrid": 3.4}, {"member": "(111)", "note": "Its own record lists a doubt.", "r²SCAN+rVV10": 2.53, "PBEsol": 2.26, "LDA": 2.15, "HSE06": 3.71, "dielectric-dependent hybrid": 3.46}], "agreement": {"margin": 0.02, "all methods": {"on_each_member's_sign": {"agree": 5, "disagree": 0}, "on_each_pair's_order": {"agree": 4, "disagree": 2, "too_close_to_tell": 4}}, "PBEsol against r²SCAN+rVV10": {"on_each_member's_sign": {"agree": 5, "disagree": 0}, "on_each_pair's_order": {"agree": 5, "disagree": 1, "too_close_to_tell": 4}, "mean_difference": -0.288, "mean_absolute_difference_as_percent_of_the_mean_size": 11.6, "mean_absolute_difference_in_changes_between_members_as_percent_of_their_mean_size": 97.3}, "LDA against r²SCAN+rVV10": {"on_each_member's_sign": {"agree": 5, "disagree": 0}, "on_each_pair's_order": {"agree": 6, "disagree": 1, "too_close_to_tell": 3}, "mean_difference": -0.356, "mean_absolute_difference_as_percent_of_the_mean_size": 14.4, "mean_absolute_difference_in_changes_between_members_as_percent_of_their_mean_size": 70.3}, "HSE06 against r²SCAN+rVV10": {"on_each_member's_sign": {"agree": 5, "disagree": 0}, "on_each_pair's_order": {"agree": 8, "disagree": 0, "too_close_to_tell": 2}, "mean_difference": 1.17, "mean_absolute_difference_as_percent_of_the_mean_size": 47.5, "mean_absolute_difference_in_changes_between_members_as_percent_of_their_mean_size": 8.1}, "dielectric-dependent hybrid against r²SCAN+rVV10": {"on_each_member's_sign": {"agree": 5, "disagree": 0}, "on_each_pair's_order": {"agree": 8, "disagree": 0, "too_close_to_tell": 2}, "mean_difference": 0.922, "mean_absolute_difference_as_percent_of_the_mean_size": 37.3, "mean_absolute_difference_in_changes_between_members_as_percent_of_their_mean_size": 16.2}}}]}